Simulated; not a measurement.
{"formula": "Y3Ag4Al4", "space_group": "Immm", "property": "electric field gradients and quadrupole couplings", "method": {"name": "r²SCAN", "program": "dft", "known_error": "In our tests on 74 crystals, 83 quadrupole couplings of various elements lay typically 10% from the measured ones, and within 25% four times in five, though small ones can be far off."}, "notes": ["The gradients are for atoms at rest. Vzz is the tensor's principal value of largest size. A coupling is the size of eQVzz/h, for the isotope's tabulated quadrupole moment Q (Stone, IAEA, INDC(NDS)-0833, 2021). A site's number counts its element's sites in the structure's order."], "caution": "Some of these results are doubtful; see the notes after them.", "structure": {"cell": {"a": 3.576, "b": 4.576, "c": 27.833}, "sites": [["Y", "2a", 0, 0, 0], ["Y", "4j", 0.5, 0, 0.3564], ["Ag", "4i", 0, 0, 0.2604], ["Ag", "4j", 0.5, 0, 0.0942], ["Al", "4i", 0, 0, 0.4524], ["Al", "4j", 0.5, 0, 0.1884]], "relaxed_in": "r²SCAN", "starting_structure": "a calculated one from the Alexandria database"}, "values": {"sites": {"Y1": {"Vzz_1e21_V_per_m2": -4.15, "asymmetry": 0.14}, "Y2": {"Vzz_1e21_V_per_m2": -4.77, "asymmetry": 0.05}, "Ag1": {"Vzz_1e21_V_per_m2": 6.21, "asymmetry": 0.64}, "Ag2": {"Vzz_1e21_V_per_m2": 15.4, "asymmetry": 0.03}, "Al1": {"Vzz_1e21_V_per_m2": 3.09, "asymmetry": 0.33, "Vzz_axis": "along a", "isotope": "27Al", "quadrupole_coupling_size_MHz": 10.9, "highest_NQR_line_MHz": 3.22}, "Al2": {"Vzz_1e21_V_per_m2": 2.14, "asymmetry": 0.01, "Vzz_axis": "along a", "isotope": "27Al", "quadrupole_coupling_size_MHz": 7.59, "highest_NQR_line_MHz": 2.28}}}, "ground_state": {"method": "r²SCAN", "program": "dft", "energy_above_hull_meV_per_atom": 57, "magnetic_order": "none"}, "notes_on_the_results": {"notes": ["By Löwdin's projections, Al1's p orbital along the axis of Vzz holds 0.75 electrons, and the two across it 0.93 each on average; Al2's p orbital along the axis of Vzz holds 0.79 electrons, and the two across it 0.95 each on average. These counts move charge from anions to cations, so they compare only between sites with like neighbours, and to about 0.03 electron. In our tests an imbalance of under 0.2 electron followed the gradient poorly.", "At Y1, Y2, Ag1 and Ag2, a coarser mesh of k-points may change the gradient by up to a quarter, or by 0.04 × 10²¹ V/m² where it is small."]}, "run_times": {"this_property": ["r²SCAN single point with electric field gradients (11 atoms, 960 k-points): 18 s on 16 vCPUs (AMD EPYC).", "r²SCAN single point with electric field gradients (11 atoms, 392 k-points): 34 s on 4 vCPUs (AMD EPYC).", "r²SCAN single point (11 atoms, 392 k-points): 41 s on 4 vCPUs (AMD EPYC).", "Together these used 9.8 vCPU-minutes."]}}